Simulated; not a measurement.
{"formula": "TiS", "space_group": "P-6m2", "property": "orbital make-up of the electronic states", "method": {"name": "r²SCAN, with Löwdin's projections of the states", "program": "our DFT code", "known_error": "In our tests on 61 crystals, our DFT code and VASP agreed within 0.05 eV on a centre and 1 point on a share nine times in ten, but another choice of orbitals often changes a share by 10 to 60% of itself, and typically moves a centre by 0.1 eV, or by 0.3 for an early metal's d and 0.7 for a metal's p."}, "notes": ["Our DFT code projects the states on free atoms' orbitals, made orthogonal by Löwdin's method, and our own script averages over energy, so counts and shares are approximate.", "A shell's centre is the mean energy of the middle 80% of its filled states, over all its element's atoms, and its marks are the means around their 10% and 90% points. Its count includes its share of the bonds, so a formally empty shell has one too.", "Energies are from the Fermi level, and states are counted down to −17 eV. A shell may have gaps between its marks, so its centre is a mean and needn't be a level. Weight in a distant band can pull a mark far out, and the centre too.", "Densities of states are of both spins, and are converged to about 5%, except beside narrow peaks and in dips. Those at the Fermi level are averaged over about 0.1 eV, so beside a steep edge they take in its tail.", "The rest of the states lies in shells that aren't named, such as most elements' outer s, or in no orbital, as between the atoms. Most metals' empty p shells aren't projected on, so their neighbours' counts and shares take in part of that weight."], "structure": {"cell": {"a": 3.266, "c": 3.212}, "sites": [["Ti", "1a", 0, 0, 0], ["S", "1d", "1/3", "2/3", 0.5]], "relaxed_in": "r²SCAN", "starting_structure": "a calculated one from the Materials Project"}, "values": {"filled_shells": {"Ti 3d": {"electrons_per_atom": 3.0, "centre_eV": -2.55, "lower_mark_eV": -7.9, "upper_mark_eV": -0.5}, "S 3p": {"electrons_per_atom": 4.6, "centre_eV": -5.27, "lower_mark_eV": -7.1, "upper_mark_eV": -3.6}}, "states_at_the_fermi_level_per_eV_per_atom": 0.15, "mean_states_per_eV_per_atom_in_ranges_from_the_fermi_level": {"−1.5 to 0 eV": 0.62, "−0.3 to 0 eV": 0.16, "0 to 0.3 eV": 0.17, "0 to 1.5 eV": 0.62}, "shares_at_the_fermi_level_percent": {"Ti 3d": 95, "S 3p": 1, "the rest": 4}, "states_at_the_fermi_level_per_eV_per_atom_of_its_element": {"Ti 3d": 0.28, "S 3p": 0.004}}, "ground_state": {"method": "r²SCAN", "program": "our DFT code", "energy_above_hull_meV_per_atom": 0, "magnetic_order": "none"}, "notes_on_the_results": {"notes": ["Within 1.5 eV of the Fermi level the density of states, per eV and atom and averaged over about 0.1 eV, is highest (1.62) at −0.80 eV. It stays above half of that from −0.97 to −0.58 eV. Within 1.5 eV of the Fermi level it is lowest (0.13) at −0.05 eV."]}, "run_times": {"this_property": ["Our DFT code, r²SCAN single point with density of states (2 atoms, 1,859 k-points, 10,580-point k-mesh for the density of states): 7 s on 4 vCPUs (AMD EPYC)."]}}